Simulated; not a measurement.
{"formula": "Zn2Co3O8", "space_group": "P6_3mc", "property": "Bader charges", "method": {"name": "r²SCAN+U (U = 2.3 eV on Co), with Bader's analysis of the density", "program": "our DFT code", "known_error": "In our tests on over 100 crystals, our DFT code's and VASP's mean charges of an element differed by 0.01 e in the median, and by about 0.3 e at most, in perchlorates, where our DFT code's match a calculation with all the electrons."}, "notes": ["Sites are numbered by element in the order of the structure's list, and are given only where an element's atoms differ by 0.05 e or more.", "A Bader charge is not an oxidation state: in a salt it's usually smaller, and in an alloy it also counts how the atoms share the space.", "Our own script averages the atoms' charges, and gives any maximum of the density on a bond between two like atoms of a non-metal or metalloid to those atoms.", "The remaining notes are on the crystal's structure and ground state.", "In our tests on oxides, the gap in r²SCAN with a U missed measured ones by 0.5 eV on average, and was about as often too wide as too narrow.", "r²SCAN+U can choose the wrong magnetic order, or give one to a crystal that really has none."], "caution": "The crystal's structure or ground state is in some doubt; see the notes after the results.", "structure": {"cell": {"a": 5.645, "c": 9.215}, "sites": [["Zn", "2b", "1/3", "2/3", 0], ["Zn", "2b", "1/3", "2/3", 0.3956], ["Co", "6c", 0.1639, 0.8361, 0.6812], ["O", "2a", 0, 0, 0.0746], ["O", "2b", "1/3", "2/3", 0.7886], ["O", "6c", 0.1569, 0.8431, 0.2804], ["O", "6c", 0.4815, 0.5185, 0.5658]], "relaxed_in": "r²SCAN+U (U = 2.3 eV on Co)", "starting_structure": "a calculated one from the Materials Project"}, "values": {"mean_charges_e": {"Zn": 1.41, "Co": 1.67, "O": -0.98}, "charges_of_unlike_sites_e": {"Zn1": 1.38, "Zn2": 1.44, "O1": -0.85, "O2": -1.05, "O3": -0.92, "O4": -1.05}, "mean_basin_volumes_Å3": {"Zn": 9.4, "Co": 6.7, "O": 11.0}}, "ground_state": {"method": "r²SCAN+U", "program": "our DFT code", "energy_above_hull_meV_per_atom": 112, "magnetic_order": "antiferromagnetic"}, "notes_on_the_results": {"notes": ["The remaining notes are on the crystal's structure and ground state.", "Learned potentials relaxed some other structures of this formula and put them higher, and DFT didn't calculate them, so one may still be lower."]}, "run_times": {"this_property": ["Our DFT code, r²SCAN+U single point with Bader charges (52 atoms, 96 k-points, spin-polarised): 6.6 min on 16 vCPUs (AMD EPYC)."]}}